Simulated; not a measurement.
{"formula": "TlCoCrCl6", "space_group": "C2", "property": "band gap", "method": {"name": "HSE06, without phonons or spin–orbit coupling, but for the values that name the coupling", "program": "dft", "known_error": "In our tests on 44 magnetic insulators of 3d metals, HSE06 missed the measured gap, mostly an edge of absorption, by 0.7 eV on average, and was usually too wide."}, "notes": ["The least direct gap is taken within one spin.", "HSE06's band edges were sought on its k-mesh, at points where the ground state's bands lie at or near their edges, and where its own levels pointed to a narrower gap. So a place that symmetry doesn't fix is usually taken from those bands, and is only rough.", "Excitations within a partly filled d shell can absorb light far below this gap.", "That is with the moments along c, and is only an estimate, since a magnet's band edges may be other states in the two methods.", "Coordinates of k are in the reciprocal axes of the conventional cell.", "The remaining notes are on the crystal's structure and ground state.", "The crystal's structure is within 0.1 Å of space group P312.", "r²SCAN+U+rVV10 can choose the wrong magnetic order, or give one to a crystal that really has none.", "With a U, an order of the d orbitals can distort a crystal far more than it really does."], "caution": "The crystal's structure or ground state is in some doubt; see the notes after the results.", "values": {"band_gap_eV": 3.05, "gap_type": "between opposite spins", "valence_top_at": "near k = (0.31, 1, 0.18)", "conduction_bottom_at": "near k = (0.66, 0, −0.39)", "least_direct_gap_eV": 3.48, "least_direct_gap_at": "zone-boundary point k = (0, 0, 0.5)", "band_gap_with_spin_orbit_eV": 3.0, "sizes_of_the_largest_moments_within_atomic_spheres_μB": {"Cr": 2.77, "Co": 2.67}}, "structure": {"cell": {"a": 6.193, "b": 10.779, "c": 7.047, "beta": 90.08}, "sites": [["Tl", "2a", 0, 0, 0], ["Co", "2b", 0, 0.3332, 0.5], ["Cr", "2b", 0, 0.6662, 0.5], ["Cl", "4c", 0.1296, 0.5049, 0.6948], ["Cl", "4c", 0.1745, 0.8144, 0.6935], ["Cl", "4c", 0.1891, 0.1799, 0.6919]], "relaxed_in": "r²SCAN+U+rVV10 (U = 2.3 eV on Co and 1 eV on Cr)", "starting_structure": "a calculated one from the Alexandria database"}, "ground_state": {"method": "r²SCAN+U+rVV10", "program": "dft", "energy_above_hull_meV_per_atom": 41, "band_gap_eV": 2.18, "band_gap_with_spin_orbit_eV": 2.13, "magnetic_order": "ferrimagnetic"}, "notes_on_the_results": {"notes": ["The valence top is in the spin of the positive moments, and the conduction bottom in the other.", "At their nearest, the two edges' k-points lie 0.19 Å⁻¹ apart.", "The gap with spin–orbit coupling is HSE06's, less the 0.05 eV that the coupling takes from the gap in r²SCAN+U+rVV10 on this structure.", "The remaining notes are on the crystal's structure and ground state.", "The crystal's relaxation began in space group P312 with 9 atoms in the primitive cell, and didn't keep that symmetry."]}, "run_times": {"this_property": ["HSE06 single point with band energies (9 atoms, 36 k-points, bands at 9 k-points, spin-polarised): 2.0 min on 16 vCPUs (Intel Xeon)."]}}